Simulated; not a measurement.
{"formula": "Ba2In2O5", "space_group": "Ima2", "property": "point defect", "of": {"defect": "N on O's site", "site": ["O", "4b", 0.25, 0.6332, 0.3687]}, "method": {"name": "r²SCAN supercell at one k-point, searched from several starting structures in PBEsol, relaxed in VASP, given its energies by single points in our DFT code, corrected for its size, and set against HSE06's band edges", "program": "VASP 6.6.1 for the supercells' structures, with our DFT code for their energies, our DFT code for the band edges and the permittivity, our DFT code for the search for higher spins, and pydefect 0.10.1 for the correction", "known_error": "Twenty-four acceptors' levels were 0.26 eV from measured ones on average, and mostly too deep; formation energies were 0.5 eV off for Schottky and Frenkel pairs, nearly all in halides, and a like calculation of neutral oxygen vacancies was 0.8 eV off. All those tests but the oxygen vacancies' had VASP's energies for the supercells, and not our DFT code's. For those energies the cells weren't relaxed again in our DFT code, which would usually change the energies only slightly. A capture's relaxation and emission peak are more sensitive to that."}, "notes": ["N₂ and O₂ are taken as no richer than at 1000 K and 1 bar, and all else is at 0 K.", "The remaining notes are on the crystal's structure and ground state.", "The gap of an oxide of Zn, Cd, In or tetravalent Sn in r²SCAN is often half the real one."], "caution": "Some of these results are doubtful; see the notes after them.", "structure": {"cell": {"a": 16.709, "b": 6.135, "c": 5.983}, "sites": [["Ba", "8c", 0.1089, 0.0153, 0], ["In", "4a", 0, 0, 0.4952], ["In", "4b", 0.25, 0.5633, 0.0263], ["O", "4b", 0.25, 0.6332, 0.3687], ["O", "8c", 0.0081, 0.7459, 0.2488], ["O", "8c", 0.1371, 0.0537, 0.4742]], "relaxed_in": "r²SCAN", "starting_structure": "a calculated one from the Materials Project"}, "values": {"host_band_gap_eV": 2.19, "stable_charges": null, "transition_levels": [{"charges": "+3/+1", "above_valence_band_eV": null, "below_conduction_band_eV": null}, {"charges": "+1/0", "above_valence_band_eV": null, "below_conduction_band_eV": null}, {"charges": "0/-1", "above_valence_band_eV": 1.39, "below_conduction_band_eV": 0.79}], "formation_energy_with_fermi_level_at_valence_band_top_eV": {"+3": null, "+2": null, "+1": null, "0": 2.73, "-1": 4.13}, "formation_energy_with_fermi_level_in_mid_gap_eV": 2.73, "growth_for_these_energies": {"favours_the_defect": "most", "chemical_potentials_from_elements_at_0_K_eV": {"N": -1.03, "O": -3.17}, "in_equilibrium_with": ["elemental In", "N₂ gas at 1000 K and 1 bar", "solid Ba₃In₂O₆ from the Materials Project"]}, "unpaired_electrons": {"+3": null, "+1": null, "0": 1, "-1": 0}, "capture_of_a_carrier": {"charge_before": -1, "captures": "hole", "zero_phonon_line_eV": 1.39, "relaxation_energy_eV": 0.69, "mean_phonon_energy_meV": 46, "huang_rhys_factor": 15.0, "classical_barrier_to_nonradiative_capture_eV": 0.18, "emission_peak_if_radiative_eV": 0.7, "emission_width_at_300_K_eV": 0.5}}, "ground_state": {"method": "r²SCAN", "program": "our DFT code", "energy_above_hull_meV_per_atom": 1, "magnetic_order": "none"}, "notes_on_the_results": {"notes": ["Charges from +3 to −1 were calculated, in a supercell of 90 atoms whose images lie 12.6 Å apart. There, at one mean-value k-point, away from Γ, VASP relaxed 16 defect structures with PBEsol, and then, with r²SCAN, the best at each charge that the defect held. A relaxation stops, often at its first step in the second functional, once it is predicted to gain under 4 meV more in the first or 8 meV in the second, and that gain is counted. One that runs out of steps may have up to 50 meV left. The size correction (after Kumagai and Oba) uses a static permittivity of 13.0 to 16.7 by axis. Of three sites it is on the one that is lowest at a charge of −1, by 0.19 and 0.66 eV in PBEsol. Its other charges were started only there, and on another site its levels may differ.", "Aligned by the mean electrostatic potential, HSE06's valence-band top lies 0.57 eV below r²SCAN's, and its conduction-band bottom 0.23 eV above r²SCAN's, whose gap is 1.38 eV with the supercell's settings. Unless it is said below, a deep level stays put while those edges move, so its depth changes by that edge's shift.", "The formation energies and levels are from single points in our DFT code with r²SCAN, at the same k-point, on the structures that VASP relaxed: the perfect cell's and the defect's at charges of +3, +2, +1, 0 and −1. The elements' energies are our DFT code's too, as the chemical potentials are. The structures, the spins, the orbitals that decide which states count and the relaxation that follows a capture are VASP's. So are r²SCAN's own gap and band edges above.", "At a charge of −1, it has 2 In at 2.06 Å and 2 Ba at 2.59 Å, where O had 2 In at 2.09 Å and 2 Ba at 2.65 Å. At a charge of 0, with one unpaired electron and 78% of the atoms' spin on one N, it has 2 In at 2.15 Å and 2 Ba at 2.67 Å, where O had 2 In at 2.09 Å and 2 Ba at 2.65 Å. At a charge of +3, with two unpaired electrons and 89% of the atoms' spin on one N and one O, it has 1 O at 1.25 Å and 1 Ba at 2.84 Å, where O had 2 In at 2.09 Å and 2 Ba at 2.65 Å (of which 1 Ba is now 2.95 Å away and 2 In are now 2.49 to 2.80 Å away), and lies 0.5 Å off the site, and one O atom has moved 1.5 Å towards the defect's site.", "At a charge of +1 it or the atoms near it can rearrange, but the best such structure that was found didn't come out stable: it has 1 O at 1.59 Å, 2 In at 2.13 to 2.21 Å and 2 Ba at 2.67 to 2.80 Å, where O had 2 In at 2.09 Å and 2 Ba at 2.65 Å, and lies 0.4 Å off the site, and one O atom has moved 1.3 Å towards the defect's site.", "These energies put the crystal 1 meV per atom above its competing phases of other formulas, which is within the functional's error, so it is taken as level with them, which narrows the chemical potentials' range or fixes them.", "Where a closed shell's last filled and first empty orbitals lay close in energy and were at least partly localised, our DFT code relaxed it in r²SCAN both without spin and as a triplet. For the charge of +3, where they lay 0.04 eV apart, the triplet was then relaxed in VASP too, and there it lies 1.21 eV lower than the closed shell, and so takes its place. No state with opposed spins and no net moment was sought.", "At a charge of −1 the defect can capture a hole from the valence-band top, which frees 1.39 eV. The atoms then move, by 2.4 amu^½ Å in mass-weighted distance, and give 0.69 eV to phonons, so the emission peaks at 0.70 eV. Of that relaxation, 0.30 eV is the correction for the cell's size, mostly for the ions' polarisation beyond it. The motion and its forces are only those within the cell. By the forces that set off that motion, the phonons' mean energy is 46 meV, and so the Huang–Rhys factor is 15. That makes the band 0.42 eV wide at half its height in the cold, and 0.50 eV at 300 K. The two states' parabolas cross 0.18 eV up, which is the classical barrier to capture without light. Any error in HSE06's gap passes into these energies. Stiff modes rule the phonons' mean energy, so the Huang–Rhys factor is a lower bound. In our tests in GaN, this method's emission peaks were 0.15 to 0.9 eV too low.", "The closed shell at a charge of +1 came out unstable beside a stable open one, from whose structure it wasn't started. So a lower form or spin of it may have been missed, and its energy and levels aren't settled.", "Each charge's spin was chosen in PBEsol, unless a triplet was run as above, and at a k-point that splits degenerate levels, so a higher one may be the true one. Only the nearest neighbours are listed, so longer bonds may be left out.", "With two or more holes, this defect may have a lower structure than the search found, since the atoms around it can then bond or move in more ways than were tried. So the values that this is likeliest to change aren't given, and the others are for the structures that were found.", "The remaining notes are on the crystal's structure and ground state.", "Learned potentials relaxed some other structures of this formula and put them higher, and DFT didn't calculate them, so one may still be lower."]}, "run_times": {"this_property": ["Our DFT code, r²SCAN single point, 7 runs: from 19 s (18 atoms, 32 k-points) to 1.8 min (90 atoms, 1 k-point, spin-polarised, charged cell) on 4 vCPUs (Intel Xeon), summing to 8.3 min.", "Our DFT code, HSE06 single point (18 atoms, 64 k-points): 1.8 min on 16 vCPUs (AMD EPYC).", "Our DFT code, r²SCAN single point with band energies (18 atoms, 64 k-points, bands at 4 k-points): 21 s on 4 vCPUs (AMD EPYC).", "Our DFT code, r²SCAN DFPT Γ-point phonons, permittivity and Born charges with their ground state (18 atoms, 72 k-points, further k-points of its own for the field's response): 2.1 min on 16 vCPUs (Intel Xeon).", "pydefect, finite-size charge corrections, 20 runs: 2 to 3 s each on 4 vCPUs (AMD EPYC), summing to 43 s.", "Our DFT code, r²SCAN relaxation of a supercell's atoms, to compare its spins, 2 runs (90 atoms, 1 k-point): 3.0 min (3 steps) and 20 min (spin-polarised, 13 steps) on 4 vCPUs (Intel Xeon).", "Its runs, timed or not, include those on the perfect crystal, and any on an element, but not those behind its hull of competing phases."]}}